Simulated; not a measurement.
{"material": "amorphous SiO₂/largely crystalline HfO₂ with an oxide layer of V, at 3.6×10¹⁴ cations/cm²", "family": "thinner and thicker dipole layers between amorphous silica and largely crystalline hafnia", "design": {"dopant": "V", "codopant": null, "share": 50, "cations": 4}, "added_cations_1e14_per_cm2": {"V": 3.63}, "method": "Learned potentials made this structure. NEP89 quenched the two films, and PET-MAD relaxed them, and then, with every mass set to 25 u, melted the middle of the stack at 5000 K, held it at 3200 K for 4.5 ps, cooled it to 1400 K in 9 ps and then to 100 K, and relaxed it. r²SCAN at 500 eV (PAW, Γ point, dipole correction) then relaxed it for up to 12 steps, towards 0.12 eV/Å. Atoms tagged 0 stayed where the potentials put them, and those tagged 2 moved as one body. The undoped stacks' and crystalline oxides' values were calculated beforehand in the DFT code, with the same PAW files. A threshold shift is the vacuum step of a blank, which is the same stack with a layer of HfO₂, less this stack's. The blank's layer has as many cations as this one. What HSE06 adds to the blank is taken from a blank with eight. No cell was tested for whether bonds still join the silica to the hafnia.", "check_against_measurements": "At this dose the method failed its check. With La, Al and Y, mean shifts from the blank were 0.165 V off, where predicting no shift gives 0.166, though the three came out in the measured order. From the stack with no layer, which wasn't the check's zero, they were 0.05 V off. The measured values were interpolated or scaled from other doses, and the other elements and quantities are unchecked at this one. No measured shift was compared for V.", "limits": "There is no silicon channel, gate metal or fixed charge, and the layer was put at the interface by hand. The potentials have no explicit long-range electrostatics. PET-MAD's energies favour large dipoles more than r²SCAN's do, so it probably exaggerates differences between layers. The slab's free faces can set its gap. The melt's height is fixed by an assumed volume for each oxide, which the added thickness mostly repeats.", "note": "This is one small glass. Its step scatters from glass to glass by 0.6 to 1.2 V, depending on the layer, so only the mean of many is a prediction. A state's shares are as the DFT code divides it among the atoms, and another division would give other shares.", "zero_of_the_shifts": "The blank only adds HfO₂ to HfO₂, which should shift nothing, yet its vacuum step lies 0.21 ± 0.05 V from that of the stack with no layer, for an unknown cause. So the zero of these shifts is unsure by about that much, and those from the blank were mostly more negative than the measured ones. This layer's mean shift is negative from the blank and positive from the stack with no layer, so the calculation doesn't show which way it moves a threshold.", "threshold_shift_of_all_cells_V": {"mean": -0.183, "standard_error": 0.064, "cells": 127, "mean_from_the_stack_with_no_layer": 0.032}, "r2SCAN": {"vacuum_step_hafnia_less_silica_eV": -0.96, "slab_gap_eV": 1.839, "highest_filled_state_shares": {"O": 0.95, "Si": 0.0, "Hf": 0.05, "V": 0.0}, "lowest_empty_state_shares": {"O": 0.26, "Si": 0.0, "Hf": 0.02, "V": 0.72}, "threshold_shift_V": -0.228, "largest_force_left_eV_per_angstrom": 0.093, "dopants": {"V": {"effective_coordination_number": 3.96, "oxygen_bond_angstrom": 1.73, "share_of_its_oxygens_on_Si": 0.12, "share_of_its_oxygens_on_Hf": 0.81}}, "Si_O_Si_bridges": 43, "oxygens_on_one_Si": 10, "O_O_bonds": 0}, "structure_from_the_learned_potentials": {"cell_angstrom": [10.5, 10.5, 28.0], "elements": "O O O O O O Si O O O O O Si Si O O Si O O Si O O Si Si O O O Si O Si Si O O O O O Si O O O Si O O Si Si Si O Si Si Si Si Si O O Si Si O O O O O Si O O Si O O O O O O O Hf O Hf Hf O Hf Hf Hf O Hf O O O O O O O Hf Hf O Hf Hf O O O O Hf O O O Hf O O O O Hf O O O O O Hf O O O Hf Hf Hf O Hf O O O Hf Hf O O O O O O O O O O Hf Hf O O O Hf O V O O O O V O O V O O O O V", "tags": "11011101000011110100001111110101011001101010001011111001111110011000000121112121222212212121211121221121211211122111211112222122112212222121112211111111111111", "positions_angstrom": [[8.618, 4.393, 10.483], [1.075, 10.014, 12.122], [5.738, 10.232, 6.126], [3.457, 7.744, 17.578], [0.586, 4.013, 11.632], [4.62, 0.823, 10.456], [6.43, 6.566, 7.355], [3.607, 5.453, 10.218], [1.25, 0.537, 7.24], [0.655, 1.933, 5.119], [3.642, 8.702, 6.565], [6.142, 5.999, 8.876], [6.118, 7.778, 12.326], [5.278, 5.545, 10.178], [10.047, 1.354, 8.934], [5.333, 1.1, 12.964], [0.728, 7.141, 7.756], [2.277, 1.858, 9.269], [9.621, 7.134, 5.209], [8.644, 1.46, 8.094], [10.139, 5.967, 7.513], [3.02, 0.403, 5.447], [1.4, 3.688, 13.022], [8.367, 2.319, 12.89], [3.602, 9.845, 12.347], [7.343, 2.355, 11.636], [4.755, 4.059, 14.663], [9.597, 4.682, 11.747], [0.461, 9.756, 5.014], [2.367, 9.328, 11.459], [0.999, 1.764, 8.276], [5.574, 6.652, 11.326], [2.16, 6.698, 7.103], [1.26, 7.038, 9.315], [5.919, 4.069, 10.422], [4.944, 6.432, 6.64], [1.363, 0.512, 5.623], [7.659, 2.462, 8.973], [7.736, 2.014, 14.37], [7.773, 0.113, 7.868], [3.379, 0.647, 9.421], [8.379, 9.39, 5.697], [6.066, 9.287, 11.665], [7.14, 9.61, 6.754], [4.124, 10.233, 6.504], [3.674, 7.267, 7.275], [0.598, 2.6, 13.967], [10.28, 2.947, 6.104], [2.786, 6.87, 9.945], [6.954, 2.046, 15.77], [10.15, 10.29, 12.84], [7.37, 3.32, 10.323], [9.773, 6.26, 12.058], [0.056, 8.493, 7.16], [9.87, 8.713, 5.707], [4.991, 0.014, 11.834], [9.404, 1.157, 12.429], [9.316, 8.982, 12.367], [2.863, 3.037, 12.824], [7.56, 7.232, 12.818], [2.758, 0.67, 14.77], [9.252, 5.818, 6.157], [8.962, 2.128, 6.642], [2.572, 7.716, 11.323], [9.15, 7.479, 12.934], [9.746, 4.379, 5.513], [3.961, 7.389, 8.87], [6.796, 8.162, 7.418], [7.65, 5.815, 6.562], [4.055, 0.388, 7.998], [0.745, 3.134, 7.42], [2.505, 9.876, 9.932], [5.216, 6.655, 21.456], [8.918, 3.911, 18.87], [0.52, 5.555, 15.591], [0.028, 7.747, 18.816], [5.215, 2.771, 22.929], [6.707, 7.705, 18.862], [3.465, 4.067, 22.559], [10.48, 0.368, 18.539], [1.716, 2.771, 22.932], [6.967, 9.318, 22.557], [10.466, 0.288, 21.171], [6.965, 2.817, 20.975], [7.102, 3.49, 16.574], [5.218, 8.023, 22.927], [5.215, 10.463, 22.981], [8.957, 5.396, 15.792], [3.464, 2.816, 20.974], [0.073, 8.879, 15.791], [3.466, 9.317, 22.557], [0.447, 7.095, 16.923], [6.963, 4.067, 22.559], [0.341, 3.387, 18.709], [5.4, 1.604, 15.723], [1.858, 6.994, 19.401], [3.466, 0.289, 21.167], [7.2, 5.926, 17.833], [8.714, 6.653, 21.457], [10.469, 8.068, 20.971], [9.907, 7.456, 14.408], [8.689, 7.177, 19.356], [10.466, 9.315, 22.558], [1.382, 5.066, 13.892], [3.467, 5.54, 21.17], [1.885, 4.549, 18.847], [5.705, 1.546, 18.988], [1.715, 6.653, 21.455], [8.75, 1.173, 19.372], [2.064, 8.588, 15.244], [4.623, 4.449, 17.484], [8.716, 8.022, 22.928], [8.715, 10.464, 22.986], [7.491, 2.545, 18.673], [1.337, 1.654, 19.27], [1.199, 10.478, 16.647], [10.466, 2.815, 20.977], [5.577, 0.09, 17.578], [4.109, 2.127, 14.078], [0.985, 1.91, 15.736], [5.317, 9.34, 19.171], [5.217, 1.404, 21.456], [3.467, 8.066, 20.972], [1.715, 5.213, 22.982], [5.215, 5.213, 22.984], [3.302, 5.868, 18.385], [1.715, 1.403, 21.459], [8.717, 2.772, 22.932], [6.581, 8.694, 17.117], [5.094, 6.592, 19.347], [8.712, 5.213, 22.985], [6.964, 5.539, 21.169], [0.593, 3.872, 16.569], [6.969, 8.068, 20.971], [1.715, 8.021, 22.926], [6.968, 0.291, 21.169], [1.716, 10.462, 22.984], [3.259, 8.934, 19.068], [10.464, 4.067, 22.561], [1.276, 9.409, 19.114], [3.518, 10.467, 17.604], [9.62, 9.188, 17.604], [8.718, 1.404, 21.46], [10.463, 5.539, 21.171], [7.382, 5.321, 16.327], [2.68, 5.575, 16.285], [10.299, 10.375, 14.462], [8.914, 3.86, 13.001], [4.703, 9.528, 15.64], [2.979, 9.855, 15.884], [6.478, 6.493, 15.461], [7.435, 1.098, 17.018], [3.779, 4.262, 16.045], [5.242, 7.867, 13.711], [10.13, 1.845, 17.249], [2.871, 2.797, 15.934], [7.302, 9.172, 14.704], [6.077, 8.32, 15.225]]}, "structure_after_r2SCAN": {"cell_angstrom": [10.5, 10.5, 28.0], "elements": "O O O O O O Si O O O O O Si Si O O Si O O Si O O Si Si O O O Si O Si Si O O O O O Si O O O Si O O Si Si Si O Si Si Si Si Si O O Si Si O O O O O Si O O Si O O O O O O O Hf O Hf Hf O Hf Hf Hf O Hf O O O O O O O Hf Hf O Hf Hf O O O O Hf O O O Hf O O O O Hf O O O O O Hf O O O Hf Hf Hf O Hf O O O Hf Hf O O O O O O O O O O Hf Hf O O O Hf O V O O O O V O O V O O O O V", "tags": "11011101000011110100001111110101011001101010001011111001111110011000000121112121222212212121211121221121211211122111211112222122112212222121112211111111111111", "positions_angstrom": [[8.659, 4.23, 10.533], [1.138, 9.926, 12.173], [5.738, 10.232, 6.126], [3.568, 7.446, 17.616], [0.615, 3.709, 11.658], [4.656, 0.696, 10.45], [6.43, 6.566, 7.355], [3.62, 5.392, 10.15], [1.25, 0.537, 7.24], [0.655, 1.933, 5.119], [3.642, 8.702, 6.565], [6.142, 5.999, 8.876], [6.18, 7.618, 12.335], [5.292, 5.467, 10.156], [10.045, 1.36, 8.933], [5.441, 0.917, 12.949], [0.728, 7.141, 7.756], [2.28, 1.814, 9.278], [9.621, 7.134, 5.209], [8.644, 1.46, 8.094], [10.139, 5.967, 7.513], [3.02, 0.403, 5.447], [1.434, 3.371, 13.042], [8.357, 2.083, 12.891], [3.666, 9.721, 12.335], [7.35, 2.21, 11.621], [4.834, 3.797, 14.657], [9.653, 4.427, 11.8], [0.461, 9.756, 5.014], [2.402, 9.244, 11.462], [0.999, 1.764, 8.276], [5.577, 6.516, 11.347], [2.16, 6.698, 7.103], [1.265, 7.012, 9.311], [5.949, 4.0, 10.395], [4.944, 6.432, 6.64], [1.363, 0.512, 5.623], [7.633, 2.423, 8.956], [7.738, 1.768, 14.37], [7.773, 0.113, 7.868], [3.382, 0.595, 9.432], [8.379, 9.39, 5.697], [6.122, 9.12, 11.662], [7.14, 9.61, 6.754], [4.124, 10.233, 6.504], [3.674, 7.267, 7.275], [0.646, 2.274, 13.978], [10.28, 2.947, 6.104], [2.798, 6.818, 9.923], [6.996, 1.772, 15.792], [10.184, 10.071, 12.863], [7.378, 3.218, 10.34], [9.859, 5.994, 12.121], [0.056, 8.493, 7.16], [9.87, 8.713, 5.707], [5.06, -0.139, 11.806], [9.345, 0.882, 12.437], [9.468, 8.711, 12.348], [2.9, 2.725, 12.838], [7.632, 7.052, 12.779], [2.83, 0.425, 14.797], [9.252, 5.818, 6.157], [8.962, 2.128, 6.642], [2.595, 7.634, 11.315], [9.229, 7.235, 12.954], [9.746, 4.379, 5.513], [3.961, 7.389, 8.87], [6.796, 8.162, 7.418], [7.65, 5.815, 6.562], [4.055, 0.388, 7.998], [0.745, 3.134, 7.42], [2.506, 9.824, 9.942], [5.302, 6.387, 21.47], [8.974, 3.646, 18.887], [0.62, 5.287, 15.619], [0.112, 7.479, 18.83], [5.301, 2.503, 22.944], [6.792, 7.424, 18.878], [3.551, 3.799, 22.574], [10.556, 0.112, 18.546], [1.802, 2.503, 22.946], [7.053, 9.05, 22.571], [10.552, 0.02, 21.185], [7.051, 2.549, 20.989], [7.162, 3.217, 16.584], [5.304, 7.755, 22.942], [5.301, 10.195, 22.996], [9.055, 5.098, 15.828], [3.549, 2.548, 20.989], [0.133, 8.623, 15.819], [3.552, 9.049, 22.571], [0.55, 6.842, 16.934], [7.049, 3.799, 22.574], [0.396, 3.124, 18.742], [5.44, 1.34, 15.743], [1.955, 6.75, 19.418], [3.552, 0.021, 21.182], [7.264, 5.656, 17.821], [8.799, 6.385, 21.472], [10.555, 7.8, 20.985], [9.94, 7.206, 14.445], [8.774, 6.899, 19.366], [10.552, 9.047, 22.573], [1.429, 4.75, 13.911], [3.553, 5.272, 21.185], [1.91, 4.322, 18.859], [5.769, 1.272, 19.016], [1.801, 6.385, 21.469], [8.821, 0.913, 19.385], [2.126, 8.348, 15.268], [4.699, 4.162, 17.512], [8.802, 7.754, 22.943], [8.801, 10.196, 23.001], [7.552, 2.285, 18.699], [1.409, 1.402, 19.277], [1.266, 10.222, 16.671], [10.552, 2.547, 20.992], [5.639, -0.184, 17.618], [4.182, 1.873, 14.085], [1.066, 1.658, 15.764], [5.396, 9.061, 19.193], [5.303, 1.136, 21.471], [3.553, 7.798, 20.987], [1.801, 4.945, 22.997], [5.301, 4.945, 22.998], [3.392, 5.588, 18.418], [1.801, 1.135, 21.473], [8.803, 2.504, 22.946], [6.635, 8.397, 17.126], [5.196, 6.302, 19.366], [8.798, 4.945, 23.0], [7.05, 5.271, 21.184], [0.688, 3.6, 16.577], [7.055, 7.8, 20.986], [1.801, 7.754, 22.94], [7.054, 0.023, 21.184], [1.802, 10.194, 22.999], [3.324, 8.653, 19.089], [10.55, 3.799, 22.576], [1.348, 9.142, 19.115], [3.58, 10.188, 17.622], [9.687, 8.918, 17.637], [8.803, 1.136, 21.475], [10.549, 5.271, 21.186], [7.465, 5.046, 16.32], [2.766, 5.311, 16.298], [10.317, 10.105, 14.485], [8.954, 3.602, 13.039], [4.768, 9.254, 15.659], [3.056, 9.606, 15.904], [6.601, 6.227, 15.424], [7.483, 0.814, 17.027], [3.874, 4.009, 16.053], [5.323, 7.66, 13.732], [10.184, 1.584, 17.26], [2.951, 2.556, 15.948], [7.399, 8.924, 14.729], [6.18, 8.062, 15.248]]}, "run_times": ["melt and quench of 2 cells with the learned potential PET-MAD, 64 runs (158 atoms): 4,164 to 5,514 s each on 4 vCPUs (AMD EPYC).", "r²SCAN relaxation, 128 runs (158 atoms): 107 to 878 s each on 16 vCPUs (AMD EPYC, Intel Xeon).", "HSE06 single point, 4 runs (158 atoms): 490 to 1,251 s each on 16 vCPUs (AMD EPYC, Intel Xeon)."]}